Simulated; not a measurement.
{"fragment": "EtCpH", "formula": "C7H10", "abbreviations": {"EtCpH": "1-ethylcyclopentadiene, C7H10"}, "face": "Mo(110)", "about": "Part of a network of reactions for the thermal atomic layer deposition of Mo on itself. The slab was cut from the crystal at rev-vdW-DF2's lattice (a = 3.149 Å), and is 6.7 Å thick, with its lowest 50% of atoms held. In rev-vdW-DF2's tests of this slab with Cl, CO and an adatom, a finer k-mesh than the energies' moved an energy of adsorption by up to 0.03 eV (1.5%), a wider cell (where the site was the same) by 0.02 eV (0.8%), and more held layers by 0.02 eV (0.9%), where the percentages are of those energies' mean size. ", "method": "Plane-wave PAW DFT. rev-vdW-DF2 made the structures and vibrations, from starts that learned potentials proposed, and r²SCAN+rVV10, optB88-vdW and RPBE are single points on those structures. optB88-vdW is close kin to rev-vdW-DF2, so their agreement shows little, and RPBE has no dispersion, so it binds large fragments too weakly. A star marks what is adsorbed. Each fragment is alone in its cell on a clean face, where a film that grows is crowded and rough. Energies are electronic, with no zero-point energy unless they say so. The slab is Mo64, with its lowest 32 atoms held, in a cell of 1.12 nm² by 25 Å, with a dipole correction. Its k-mesh is 2×2 shifted for structures and 3×3 for energies, which are extrapolated from a Gaussian smearing of 0.2 eV. Each energy had a search for lower electronic states. rev-vdW-DF2's also tested for a magnet, and the other methods have spin only where it found one. Free molecules and solids were relaxed in rev-vdW-DF2 too, in cells and meshes of their own, and each method has one cutoff for them and the slab. Atoms count as bonded within 1.22 times the sum of their covalent radii plus 0.1 Å, and hollows of different stacking aren't told apart. Wavenumbers are with the slab held still, so by the reduced mass the stretch of a bond to one of its atoms is too low, by up to about half where that atom is much the lighter.", "search": "The learned potential PET-MAD relaxed 112 starts, which were made by docking it at random sites. It then tried 96 changes to the lowest. Another learned potential relaxed 144 more starts. DFT relaxed 5 of the proposed structures.", "known_errors": ["Against 9 binding energies of H, O and small molecules on Ru, Rh and Ir, derived from measurements, the mean absolute error was 0.33 eV (29% of the mean size) in rev-vdW-DF2, 0.49 (43%) in r²SCAN+rVV10, 0.33 (29%) in optB88-vdW and 0.29 (25%) in RPBE. In rev-vdW-DF2, all of them were too strong. RPBE's error is mostly that of NH₃ and two alkanes, which it binds too weakly or not at all. In rev-vdW-DF2, 7 differences between them of over 0.2 eV (0.61 on average) were 25% off, and 100% had the right sign. So rev-vdW-DF2 missed our pass mark (0.2 eV and 25%, with differences under 50% off and 85% right in sign). Trends between faces are barely tested. No measured case had a halogen, a precursor or a large ligand, or was on Mo or a compound.", "A random 75 early fragments were searched again, about three times as hard and from another seed. In rev-vdW-DF2 that found a state over 0.1 eV lower (3% of a mean formation energy) in 6 of them, by at most 0.8 eV. The larger ones among them had had about 50 to 65 starts on PET-MAD, where later ones have 112."], "first_starts_that_became_something_else_on_PET-MAD": {"cyclo[C(CH2CH3)CH2CCCH]* + 2 H*": 3, "cyclo[C(CH2CH3)CCHCHCH2]* + H*": 2, "cyclo[C(CH2CH3)CH2CHCCH]* + H*": 1, "cyclo[C(CH2CH3)CCCHCH2]* + 2 H*": 1}, "adsorption_energy_eV": {"reaction": "EtCpH(g) → EtCpH*", "rev-vdW-DF2": -2.6, "r²SCAN+rVV10": -2.89, "optB88-vdW": -2.47, "RPBE": -0.81, "range": "2.08 eV, 95% of their mean size (0.42 eV without RPBE)", "signs": "agree"}, "formation_energy_eV": {"reaction": "7 CH4(g) → EtCpH* + 9 H2(g)", "rev-vdW-DF2": 4.5, "r²SCAN+rVV10": 5.13, "optB88-vdW": 4.61, "RPBE": 7.14, "range": "2.64 eV, 49% of their mean size (0.63 eV without RPBE)", "signs": "agree"}, "desorption": {"about": "Whole, by detailed balance with an ideal gas, assuming that every collision sticks with no barrier, on 15 sites a nm². It may react sooner. The adsorbate's atoms vibrate harmonically on a rigid slab, with imaginary modes and those under 50 cm⁻¹ raised to that, which understates the entropy of what is loosely bound.", "°C": [200, 300, 400], "rev-vdW-DF2_zero_point_change_on_adsorbing_eV": -0.07, "free_energy_of_adsorption_at_10_Pa_eV": {"rev-vdW-DF2": [-1.21, -0.91, -0.61], "r²SCAN+rVV10": [-1.5, -1.2, -0.9], "optB88-vdW": [-1.08, -0.78, -0.48], "RPBE": [0.58, 0.89, 1.19]}, "log10_rate_constant_per_s": {"rev-vdW-DF2": [-9.0, -4.1, -0.7], "r²SCAN+rVV10": [-12.0, -6.6, -2.9], "optB88-vdW": [-7.6, -3.0, 0.3], "RPBE": [10.1, 11.7, 12.7], "range": [22.1, 18.3, 15.6], "range_without_RPBE": [4.4, 3.6, 3.2]}}, "in_rev-vdW-DF2": {"bonded": "C to 1 Mo (×3); C to 2 Mo (×2); H to 1 Mo", "bonds_to_the_slab_Å": {"C8–Mo(s)": [2.23], "C9–Mo(s)": [2.39, 2.4], "C11–Mo(s)": [2.37, 2.44], "C13–Mo(s)": [2.22], "C15–Mo(s)": [2.63], "H16–Mo(s)": [2.07]}, "own_bonds_Å": {"C1–C5": 1.52, "C5–C8": 1.52, "C8–C9": 1.5, "C9–C11": 1.48, "C11–C13": 1.49, "C8–C15": 1.53, "C13–C15": 1.52, "C15–H16": 1.15}, "bader_charge_e": -1.04, "bader_charges_e": {"C1": 0.01, "C5": 0.06, "C8": -0.21, "C9": -0.3, "C11": -0.28, "C13": -0.25, "C15": -0.02}, "work_function_eV": {"clean": 4.84, "with_it": 4.01}, "d_band_centre_of_the_bonded_atoms_when_clean_eV": -0.21, "largest_move_of_a_slab_atom_Å": 0.16, "wavenumbers_cm-1": "73 96 106 131 195 218 277 320 326 375 418 447 538 609 678 734 743 769 840 883 895 920 938 960 1000 1019 1022 1046 1085 1144 1198 1206 1236 1247 1280 1300 1333 1391 1414 1439 1538 2418 2703 2825 2853 2927 2965 3011 3013 3020 3039", "poses_and_their_eV_above_it_on_the_structures_mesh": [["C to 1 Mo (×3); C to 2 Mo (×2); H to 1 Mo", 0.0], ["H to 1 Mo (×2); C to 1 Mo (×3); C to 3 Mo; C to 2 Mo", 0.08], ["C to 1 Mo (×4); H to 1 Mo (×2); C to 3 Mo; C to 2 Mo", 0.1], ["C to 2 Mo (×2); C to 3 Mo; C to 1 Mo (×2); H to 1 Mo", 0.11], ["C to 1 Mo (×4); H to 1 Mo (×2); C to 2 Mo (×2)", 0.14]], "structure_Å": "C1 0.00 0.00 3.17; H2 0.37 0.68 3.96; H3 0.17 0.58 2.23; H4 -1.08 -0.12 3.31; C5 0.75 -1.32 3.17; H6 0.73 -1.74 4.19; H7 1.82 -1.14 2.93; C8 0.18 -2.37 2.22; C9 0.99 -3.62 2.08; H10 1.93 -3.69 2.63; C11 0.07 -4.79 2.06; H12 0.33 -5.69 2.62; C13 -1.32 -4.27 2.11; H14 -2.06 -4.88 2.65; C15 -1.24 -2.81 2.54; H16 -2.06 -2.12 2.14; H17 -1.46 -2.70 3.63; Mo(s) 0.75 -2.34 0.06; Mo(s) 1.57 -4.90 0.14; Mo(s) -1.11 -4.94 0.01; Mo(s) -2.04 -2.35 0.08"}, "run_times": ["a search for a fragment's poses with the learned potential PET-MAD (81 atoms): 485 s on 16 vCPUs (AMD EPYC).", "relaxations with a learned potential, and not DFT (81 atoms): 29 s on one shared H100.", "rev-vdW-DF2 relaxation of a slab, 6 runs (64 to 81 atoms): 29 to 407 s each on 16 vCPUs (AMD EPYC, Intel Xeon).", "rev-vdW-DF2 single point on a slab, with a search for lower electronic states, 4 runs (64 to 81 atoms): 20 to 373 s each on 16 vCPUs (AMD EPYC).", "r²SCAN+rVV10 single point on a slab, with a search for lower electronic states, 2 runs (64 to 81 atoms): 166 to 556 s each on 16 vCPUs (AMD EPYC, Intel Xeon).", "optB88-vdW single point on a slab, with a search for lower electronic states, 2 runs (64 to 81 atoms): 41 to 51 s each on 16 vCPUs (AMD EPYC).", "RPBE single point on a slab, with a search for lower electronic states, 2 runs (64 to 81 atoms): 45 to 46 s each on 16 vCPUs (AMD EPYC).", "rev-vdW-DF2 force constants of an adsorbate by finite differences in the DFT code, 3 runs (81 atoms): 368 to 1,369 s each on 16 vCPUs (AMD EPYC, Intel Xeon)."]}